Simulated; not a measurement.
{"formula": "Bi4In2S9", "space_group": "P-3c1", "property": "Seebeck coefficient against doping and temperature", "of": {"carriers": "holes"}, "method": {"name": "Boltzmann equation at a constant relaxation time, on r²SCAN's bands with spin–orbit coupling and without rVV10", "program": "The DFT code and BoltzTraP2 26.3.1", "known_error": "In our tests on 18 doped crystals with gaps under 1 eV in r²SCAN, it missed 76 measured coefficients by 24 μV/K in the median, and nine in ten by under 100. Our checks add no k-points between the lines that a note describes, so a value can occasionally be off by several times what they show, above all where many bands cross near an edge, as in a supercell."}, "notes": ["Each mass is that of one parabolic band with as many holes and the same conductivity or Seebeck coefficient. Those are of the holes alone, and count the undoped crystal's own among them.", "The values without an axis are for grains of all orientations side by side.", "While one sign of carrier conducts, the coefficient depends on how the relaxation time changes with energy, and not on its length. The second set of values has scattering in proportion to the density of states, which in doped crystals missed measurements by more, nearly always falling short, and sometimes had the wrong sign.", "The highest power factor is sought among the dopings of 10¹⁷ to 10²¹ per cm³ that give the coefficient the carriers' own sign, and leave the Fermi level within 0.5 eV of the gap.", "Doping only moves the Fermi level in the static crystal's bands, which is crude at 10²¹ per cm³. Phonon drag and polarons are left out, and whether the crystal can be so doped or so heated isn't calculated.", "The remaining notes are on the crystal's structure and ground state.", "The ground state's band edges weren't searched for again with spin–orbit coupling, so its gap with that may be too wide. The ground state's two gaps alone don't show whether spin–orbit coupling has inverted the bands.", "Without spin–orbit coupling, the gap in r²SCAN+rVV10 of a compound of Pb, Bi or Po can be far wider than the real one, as it is in PbTe and Bi₂Te₃.", "With spin–orbit coupling a gap in r²SCAN+rVV10 is usually too narrow, unless the bands are inverted, so it needn't be nearer the real one than the gap without."], "caution": "Some of these results are doubtful; see the notes after them.", "structure": {"cell": {"a": 6.896, "c": 18.559}, "sites": [["Bi", "4d", "1/3", "2/3", 0.02], ["Bi", "4d", "1/3", "2/3", 0.3137], ["In", "4c", 0, 0, 0.1509], ["S", "6f", 0.2833, 0, 0.25], ["S", "12g", 0.0316, 0.348, 0.9142]], "relaxed_in": "r²SCAN+rVV10", "starting_structure": "a calculated one from the Alexandria database"}, "values": {"net_doping_per_cm3": [1e+18, 1e+19, 1e+20, 1e+21], "seebeck_coefficient_microvolt_per_K": {"300 K": [448, 255, 96, 19], "600 K": [525, 346, 164, 43], "900 K": [54, 370, 214, 71]}, "seebeck_coefficient_with_scattering_by_density_of_states_microvolt_per_K": {"300 K": [396, 204, null, -25], "600 K": [448, 286, 106, -28], "900 K": [-112, 280, 147, -11]}, "seebeck_coefficient_by_axis_microvolt_per_K": {"a": {"300 K": [455, 262, 103, 22], "600 K": [525, 358, 177, 51], "900 K": [-76, 365, 228, 82]}, "c": {"300 K": [442, 248, null, 12], "600 K": [525, 332, 148, null], "900 K": [377, 377, 194, null]}}, "conductivity_over_relaxation_time_1e18_per_ohm_m_s": {"300 K": [0.04, 0.39, 3.5, 18], "600 K": [0.035, 0.34, 3.1, 16], "900 K": [0.098, 0.29, 2.5, 14]}, "conductivity_over_relaxation_time_by_axis_1e18_per_ohm_m_s": {"a": {"300 K": [0.029, 0.29, 2.7, 18], "600 K": [0.027, 0.27, 2.5, 16], "900 K": [0.1, 0.24, 2.2, 14]}, "c": {"300 K": [0.061, 0.6, 5.0, 18], "600 K": [0.049, 0.48, 4.2, null], "900 K": [0.084, 0.37, 3.2, null]}}, "undoped_seebeck_coefficient_microvolt_per_K": {"300 K": -339, "600 K": -166, "900 K": -107}, "undoped_seebeck_coefficient_with_scattering_by_density_of_states_microvolt_per_K": {"300 K": -695, "600 K": -354, "900 K": -221}, "undoped_seebeck_coefficient_by_axis_microvolt_per_K": {"a": {"300 K": -648, "600 K": -331, "900 K": -224}, "c": {"300 K": 585, "600 K": 365, "900 K": 295}}, "undoped_conductivity_over_relaxation_time_1e18_per_ohm_m_s": {"300 K": 7.2e-06, "600 K": 0.0077, "900 K": 0.099}, "undoped_conductivity_over_relaxation_time_by_axis_1e18_per_ohm_m_s": {"a": {"300 K": 8.1e-06, "600 K": 0.0088, "900 K": 0.12}, "c": {"300 K": 5.4e-06, "600 K": 0.0055, "900 K": 0.067}}, "undoped_carriers_of_each_sign_per_cm3": {"300 K": 63000000000000.0, "600 K": 8.2e+16, "900 K": 1.4e+18}, "fermi_level_below_the_valence_band_top_eV": {"300 K": [-0.07, -0.01, 0.1, 0.35], "600 K": [-0.2, -0.08, 0.07, 0.33], "900 K": [-0.31, -0.18, 0.02, 0.29]}, "conductivity_mass_in_electron_masses": {"300 K": [0.71, 0.72, 0.81, 1.6], "600 K": [0.83, 0.84, 0.91, 1.7], "900 K": [1.0, 1.0, 1.1, 2.0]}, "seebeck_mass_in_electron_masses": {"300 K": [0.7, 0.71, 0.74, 0.62], "600 K": [0.73, 0.73, 0.75, 0.72], "900 K": [0.77, 0.77, 0.78, 0.82]}, "highest_power_factor_over_relaxation_time_1e10_W_per_m_K2_s": {"300 K": null, "600 K": 8.3, "900 K": 12}, "doping_at_that_power_factor_per_cm3": {"300 K": null, "600 K": 1e+20, "900 K": 2e+20}, "seebeck_coefficient_at_that_power_factor_microvolt_per_K": {"300 K": null, "600 K": 153, "900 K": 166}, "gap_of_these_bands_eV": 0.62}, "ground_state": {"method": "r²SCAN+rVV10", "program": "dft", "energy_above_hull_meV_per_atom": 69, "magnetic_order": "none"}, "notes_on_the_results": {"notes": ["The undoped crystal's own electrons and holes change the coefficient by 10 μV/K or more up to 10¹⁸ per cm³ at 600 K and up to 10¹⁹ at 900 K, and the second set's often at heavier doping and lower temperature too. Those values hang on the gap, and on giving electrons and holes the same relaxation time. r²SCAN usually makes a gap too narrow. HSE06 gives these bands a gap of 0.86 eV.", "The bands have a gap of 0.62 eV, against a gap of 0.98 eV without spin–orbit coupling.", "The sums count the calculated bands' states within 1.2 eV of the band edges, with BoltzTraP2's limit on the Fermi function's argument (fd._FD_XMAX) set to 60. For the second set, our script finds the mean squared velocity at each energy in bins of 0.005 meV, on up to eight randomly shifted k-meshes.", "BoltzTraP2 interpolated the bands from 246 k-points that symmetry leaves distinct, and misses further points near the edges by about 2 meV. The crystal's lattice planes lie up to 18.6 Å apart, so each k-point near a band edge was put on a line of 16 across the zone, at right angles to those planes. As a check, the sums were repeated with lines of half as many, and with a Fourier series that is smoother from one line to the next, each time with other random shifts. That changes the given tables of Seebeck coefficients and conductivities by 5% or less, with a coefficient's size taken as at least 86 μV/K and at most 500. Any that it changes by over 5%, or doesn't give, is null, as is an axis's coefficient wherever its conductivity is. So is any mass or power factor that rests on one, or itself changes by over 10%, or whose best doping isn't settled.", "The undoped values hang on the gap, and the coefficient above all on the assumption that electrons and holes have the same relaxation time. At 300 and 600 K they hold only for a perfect crystal, since a real one's defects can outnumber so few carriers."]}, "run_times": {"this_property": ["r²SCAN single point (30 atoms, 36 k-points): 43 s on 4 vCPUs (Intel Xeon Platinum 8259CL).", "r²SCAN single point (30 atoms, 72 k-points): 13 s on 16 vCPUs (AMD EPYC).", "r²SCAN single point with band energies, 2 runs (30 atoms, 36 k-points): 11 s (bands at 4 k-points) and 26 s (bands at 48 k-points) on 16 vCPUs (AMD EPYC).", "r²SCAN+SOC single point with band energies, 3 runs (30 atoms, 36 k-points): from 35 s (bands at 14 k-points) to 1.8 min (bands at 50 k-points) on 16 vCPUs, summing to 4.1 min.", "r²SCAN+SOC single point with band energies, 2 runs (30 atoms, 36 k-points): 4.6 min (bands at 89 k-points) and 4.7 min (bands at 90 k-points) on 16 vCPUs (Intel Xeon).", "BoltzTraP2, band interpolation and Boltzmann transport, 3 runs (30 atoms, 15 bands): from 8 s (126 irreducible k-points) to 20 s (246 irreducible k-points) on 4 vCPUs (AMD EPYC), summing to 45 s.", "Together these used 3.9 vCPU-hours."]}}